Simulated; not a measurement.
{"formula": "Ba3P6O6N8", "space_group": "P-3", "property": "point defect", "of": {"defect": "O on N's site", "site": ["N", "6g", 0.0229, 0.3283, 0.4019]}, "method": {"name": "r²SCAN supercell at one k-point, searched from several starting structures in PBEsol, corrected for its size, and set against HSE06's band edges", "program": "VASP 6.6.1, with our DFT code for the band edges and the permittivity, and pydefect 0.10.1 for the correction"}, "notes": ["The remaining notes are on the crystal's structure and ground state.", "The gap in r²SCAN is typically 20 to 30% too narrow, by our tests."], "caution": "Some of these results are doubtful; see the notes after them.", "structure": {"cell": {"a": 7.419, "c": 6.333}, "sites": [["Ba", "1a", 0, 0, 0], ["Ba", "2d", "1/3", "2/3", 0.1146], ["P", "6g", 0.1763, 0.4002, 0.6027], ["O", "6g", 0.0772, 0.3679, 0.8211], ["N", "2d", "1/3", "2/3", 0.5724], ["N", "6g", 0.0229, 0.3283, 0.4019]], "relaxed_in": "r²SCAN", "starting_structure": "a measured one from the Crystallography Open Database"}, "values": {"host_band_gap_eV": 6.03, "stable_charges": [1, -1], "transition_levels": [{"charges": "+1/-1", "above_valence_band_eV": 3.41, "below_conduction_band_eV": 2.62}], "formation_energy_with_fermi_level_at_valence_band_top_eV": {"+1": -1.46, "0": 2.48, "-1": 5.36}, "formation_energy_with_fermi_level_in_mid_gap_eV": 1.56, "growth_for_these_energies": {"chemical_potentials_from_elements_at_0_K_eV": {"O": -3.84, "N": -0.99}, "in_equilibrium_with": ["solid Ba₃P₁₄ from the Materials Project", "solid BaP₁₀ from the Materials Project", "solid Ba₃(PO₄)₂ from the Materials Project"]}}, "ground_state": {"method": "r²SCAN", "program": "our DFT code", "energy_above_hull_meV_per_atom": 0, "magnetic_order": "none"}, "notes_on_the_results": {"notes": ["Charges from +1 to −1 were calculated, in a supercell of 69 atoms whose images lie 9.8 Å apart. There, at one mean-value k-point, away from Γ, VASP relaxed 13 defect structures with PBEsol, and then, with r²SCAN, the best at each charge that the defect held. A relaxation stops, often at its first step in the second functional, once it is predicted to gain under 4 meV more in the first or 8 meV in the second, and that gain is counted. One that runs out of steps may have up to 50 meV left. The size correction (after Kumagai and Oba) uses a static permittivity of 9.9 to 11.0 by axis. Of two sites it is on the one that is lowest at a charge of +1, by 1.13 eV in PBEsol. Its other charges were started only there, and on another site its levels may differ.", "Aligned by the mean electrostatic potential, HSE06's valence-band top lies 0.64 eV below r²SCAN's, and its conduction-band bottom 0.28 eV above r²SCAN's, whose gap is 5.11 eV with the supercell's settings. Unless it is said below, a deep level stays put while those edges move, so its depth changes by that edge's shift.", "The level (+1/−1) takes more than one electron at once (negative U), and there the charge 0 lies 0.53 eV higher.", "At a charge of +1, it has 2 P at 1.63 Å, where N had 2 P at 1.60 Å. At a charge of −1, it has 1 P at 1.51 Å, where N had 2 P at 1.60 Å (of which 1 P is now 2.74 Å away), and lies 1.1 Å off the site.", "By these energies the crystal can't form from N₂ and O₂ at 1000 K and 1 bar (−1.03 eV for N and −1.10 eV for O), so the growth that needs the least of those gases is taken, whether or not it is the best.", "With the Fermi level less than 1.46 eV above the valence-band top, or less than 0.67 eV below the conduction-band bottom, its energy is below zero, so it would form until it had pushed the Fermi level back.", "Only the nearest neighbours are listed, so longer bonds may be left out. HSE06 often makes so wide a gap too narrow, by a few tenths of an eV or, in the widest, by over 2 eV, so levels may lie further from one edge or both than is given, and one just inside the true gap may be missed. The edges' error also passes into the formation energies of charged states, and of those with a shallow or localised carrier."], "on_the_method": {"known_error": "This sort of defect wasn't checked systematically, but donors' levels deeper than 0.1 eV were 0.4 eV from measured ones on average, and anion vacancies' 0.6 eV; formation energies were 0.5 eV off for Schottky and Frenkel pairs, nearly all in halides, and a like calculation of neutral oxygen vacancies was 0.8 eV off."}}, "run_times": {"this_property": ["Our DFT code, r²SCAN single point (23 atoms, 36 k-points): 11 s on 4 vCPUs (AMD EPYC).", "Our DFT code, HSE06 single point with band energies (23 atoms, 18 k-points, bands at 2 k-points): 61 s on 16 vCPUs (AMD EPYC).", "Our DFT code, r²SCAN single point with band energies (23 atoms, 80 k-points, bands at 4 k-points): 15 s on 4 vCPUs (AMD EPYC).", "Our DFT code, r²SCAN DFPT Γ-point phonons, permittivity and Born charges with their ground state (23 atoms, 36 k-points, further k-points of its own for the field's response): 33 s on 16 vCPUs (AMD EPYC).", "pydefect, finite-size charge corrections, 12 runs: 2 to 4 s each on 4 vCPUs (AMD EPYC), summing to 36 s.", "Its runs, timed or not, include those on the perfect crystal, and any on an element, but not those behind its hull of competing phases."]}}